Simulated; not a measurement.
{"material": "amorphous Si₄O₅N₂", "defect": "interstitial Co", "method": "These results are calculated by density functional theory, in the hybrid HSE06 unless a key names another functional. The film is modelled by 6 periodic cells, with no surface, which were chosen from 32 for a low energy, a wide gap and few dangling bonds. First learned NEP potentials quenched them from the melt at about 4 K/ps and a chosen density, with springs against gas molecules, and the learned PET-MAD-S 1.6 annealed those. r²SCAN then aged each by keeping whichever of over 100 local disturbances lowered it, and r²SCAN+rVV10 relaxed it to zero stress. Plain r²SCAN then relaxed its atoms once more. Each site is a random hollow of a cell. The film only relaxes about the defect, and isn't melted or annealed with it, so an impurity that was there during growth may be bonded otherwise. The search can move the defect by a bond or more, and to another place at each charge. Our plane-wave PAW DFT code relaxed each charge at fixed volume and spin, first in r²SCAN (500 eV) from distorted starts and from the neighbouring charges' structures, and then in HSE06 (450 eV) from the best of those, at the k-point (¼, ¼, ¼), with Γ too for the band edges. Spin–orbit coupling and zero-point motion are left out. Charged cells have Kumagai and Oba's correction, and vertical levels that of Gake et al., both in our own code, with the film's dielectric constants from perturbation theory in r²SCAN, at Γ in one to three of its cells.", "known_error": "In our tests, mostly on vacancies, H and main-group guests in oxides and nitrides, a site's thermodynamic level in HSE06 moved by 0.05 eV in VASP at the same structures (root mean square), by 0.2 in a cell four times as large, and by 0.2 with 60% more starts, which moved a mean of six sites by 0.1. Most hardly moved, and a few by 1 eV or more. Those starts moved HSE06's vertical levels by 0.4 eV, and formation energies in both HSE06 and r²SCAN by 0.2, apart from two sites in Si₃N₄. Where we compared them, HSE06's gaps of such cells lay from about 1.5 eV under measured ones (SiO₂ and AlN) to about 1 over (Nb₂O₅), so whether a level near an edge is in a real film's gap isn't settled.", "check_against_measurements": "We found no measured level of an identified defect in an amorphous nitride. In HSE06, eleven vertical levels in amorphous oxides were 0.9 eV from measured absorption, photoemission and detrapping energies (root mean square), which misses our bar of 0.6, though an absorption also has the attraction that these leave out. The error in a change was 1.2 eV, against 2.1 for predicting none. HSE06's thermodynamic levels in two silicate glasses failed against redox potentials in melts: under 80% of pairs were in order, and changes were worse than predicting none. A melt compensates each charge and these cells don't, and the errors follow the defect's charge, by about 1 eV for each unit.", "warnings": ["Some of these results are doubtful; see the notes after them."], "definitions": "A level is the Fermi level at which two relaxed charges are equal in energy, whatever barrier lies between them. A vertical level keeps the atoms of its first charge, and has no attraction between electron and hole. Each method's edges are its own highest filled and lowest empty levels of the same cell with nothing added. They can be tail states, and they and the film's own traps can lie on the miscoordinated atoms that a fast quench leaves. U is the level at which a charge gains an electron less that at which it loses one. It is given only at sites where every carrier is on or beside the defect, and the spin on the Co changes in both steps with no bond between anions made or broken, so its mean needn't be the difference of the mean levels. A carrier counts as spread if under about half of it lies in a sphere of 15 atoms' volume. So small a cell can't hold a shallow, hydrogen-like state. A state with no unpaired electron is spin-restricted. Each method has its own state of each charge, which is the lowest that it found, except that one with a spread carrier has to be 0.7 eV lower to count, and one with a carrier trapped elsewhere 0.5 eV. Charges that weren't tried can be lower, as the film itself can trap further carriers. A bond is any contact within 0.45 Å of the covalent radii's sum that no third atom bridges at over 80°. Formation energies have the Fermi level at the method's own valence edge, and exchange atoms with fcc Co. They leave out what the glass itself gained, where undoing the defect shows a gain. If the Co held all the change, its formal valence would be the charge. An atom's spin or share is that in its Voronoi cell.", "charges_tried": ["+2", "+1", "0"], "charges_left_out_as_too_large_for_the_cell": ["+4", "+3"], "site": "1 of 6", "place_angstrom": [5.89, 4.16, 2.45], "the_host_cells_atoms_by_number_of_bonds_in_r2scan": {"N": {"3": 20}, "O": {"2": 50}, "Si": {"4": 40}}, "structure_before_relaxing_made_from_the_r2scan_host": {"lattice_angstrom": [[11.574, -0.04, 0.203], [-0.044, 11.236, -0.075], [0.204, -0.074, 11.599]], "positions_angstrom": {"N1": [2.67, 6.9, 1.96], "N2": [1.54, 3.91, 9.04], "N3": [3.67, 4.65, 10.01], "N4": [10.98, 0.37, 2.3], "N5": [0.62, 5.3, 3.11], "N6": [0.27, 7.25, 7.81], "N7": [1.15, 5.14, 0.28], "N8": [6.5, 8.74, 4.16], "N9": [10.29, 5.96, 1.54], "N10": [2.75, 3.07, 4.61], "N11": [1.92, 1.65, 2.44], "N12": [7.87, 10.14, 11.27], "N13": [1.7, 2.28, 6.72], "N14": [1.36, 7.11, 5.52], "N15": [8.42, 1.54, 7.54], "N16": [3.26, 4.47, 2.18], "N17": [1.49, 9.8, 2.0], "N18": [11.43, 2.34, 4.51], "N19": [8.1, 7.32, 2.9], "N20": [2.43, 0.16, 0.03], "O21": [5.03, 6.6, 9.18], "O22": [5.14, 10.23, 11.0], "O23": [9.09, 9.21, 4.62], "O24": [10.49, 8.68, 2.41], "O25": [7.11, 7.86, 7.9], "O26": [2.79, 9.64, 9.6], "O27": [0.71, 4.52, 5.67], "O28": [4.56, 1.7, 6.12], "O29": [4.95, 10.43, 5.58], "O30": [8.1, 6.98, 5.73], "O31": [11.71, 1.29, 11.48], "O32": [6.52, 8.1, 10.41], "O33": [8.93, 1.25, 0.52], "O34": [4.67, 2.24, 2.72], "O35": [6.33, 2.94, 8.44], "O36": [5.36, 6.6, 2.75], "O37": [9.65, 4.29, 3.81], "O38": [0.66, 7.75, 0.39], "O39": [8.67, 1.97, 4.79], "O40": [6.57, 4.82, 10.17], "O41": [9.39, 6.57, 8.12], "O42": [7.19, 5.27, 7.56], "O43": [3.96, 11.08, 2.03], "O44": [6.07, 8.76, 1.37], "O45": [10.72, 8.95, 6.55], "O46": [6.19, 0.11, 3.42], "O47": [8.95, 7.99, 0.44], "O48": [11.11, 3.14, 2.02], "O49": [4.96, 9.07, 8.33], "O50": [9.83, 3.55, 6.44], "O51": [6.29, 0.99, 0.99], "O52": [2.81, 6.11, 7.8], "O53": [3.79, 3.86, 7.25], "O54": [8.78, 3.76, 8.95], "O55": [-0.03, 10.13, 4.14], "O56": [10.63, 6.48, 5.3], "O57": [3.46, 11.07, 7.55], "O58": [9.87, 8.58, 9.67], "O59": [10.29, 10.28, -0.01], "O60": [2.61, 8.63, 7.2], "O61": [1.62, 1.22, 9.22], "O62": [2.36, 2.65, 11.34], "O63": [7.38, 11.01, 5.55], "O64": [10.97, 2.32, 8.45], "O65": [6.02, 0.39, 7.92], "O66": [7.38, 1.24, 10.1], "O67": [10.99, 6.29, 10.4], "O68": [3.18, 8.76, 0.27], "O69": [9.99, 0.11, 6.04], "O70": [4.81, 6.0, 0.34], "Si71": [4.82, 0.29, 6.83], "Si72": [9.46, 7.47, 1.89], "Si73": [10.55, 7.19, 9.12], "Si74": [10.32, 9.93, 5.36], "Si75": [7.99, 6.66, 7.31], "Si76": [7.72, 0.6, 11.55], "Si77": [11.48, 6.28, 0.26], "Si78": [3.31, 2.71, 6.21], "Si79": [10.71, 4.64, 2.61], "Si80": [1.83, 5.39, 1.9], "Si81": [1.97, 8.3, 1.23], "Si82": [9.33, 9.21, 11.08], "Si83": [0.55, 5.83, 4.74], "Si84": [7.03, 1.47, 8.54], "Si85": [4.16, 6.0, 1.83], "Si86": [5.09, 5.49, 10.39], "Si87": [9.56, 2.81, 7.87], "Si88": [7.22, 4.23, 8.8], "Si89": [0.19, 1.89, 2.67], "Si90": [10.39, 0.54, 0.69], "Si91": [3.44, 9.58, 8.15], "Si92": [3.52, 10.02, 10.98], "Si93": [2.18, 4.1, 10.68], "Si94": [6.43, 7.84, 2.67], "Si95": [6.4, 9.29, 11.47], "Si96": [2.42, 0.09, 1.76], "Si97": [11.45, 9.98, 2.73], "Si98": [1.88, 7.21, 7.16], "Si99": [5.89, 7.92, 8.93], "Si100": [1.03, 2.44, 8.3], "Si101": [5.31, 0.81, 2.28], "Si102": [11.34, 7.48, 6.39], "Si103": [2.99, 4.64, 8.42], "Si104": [8.55, 0.85, 5.99], "Si105": [1.13, 3.0, 5.26], "Si106": [1.7, 1.26, 10.84], "Si107": [8.04, 8.01, 4.49], "Si108": [6.23, 10.35, 4.61], "Si109": [3.19, 2.88, 2.95], "Si110": [9.87, 3.07, 4.88], "Co111": [5.89, 4.16, 2.45]}}, "gap_in_hse06_ev": 5.95, "gap_in_r2scan_ev": 4.99, "levels": [{"charges": "+2/+1", "above_valence_edge_in_hse06_ev": 1.2, "below_conduction_edge_in_hse06_ev": 4.74, "above_valence_edge_in_r2scan_ev": 0.38}, {"charges": "+1/0", "above_valence_edge_in_hse06_ev": 3.28, "below_conduction_edge_in_hse06_ev": 2.66, "above_valence_edge_in_r2scan_ev": 2.31}], "vertical_levels": [{"from_charge": "+2", "to_charge": "+1", "above_valence_edge_in_hse06_ev": 2.25, "below_conduction_edge_in_hse06_ev": 3.7}, {"from_charge": "+1", "to_charge": "+2", "above_valence_edge_in_hse06_ev": 0.26, "below_conduction_edge_in_hse06_ev": 5.68}, {"from_charge": "+1", "to_charge": "0", "above_valence_edge_in_hse06_ev": 5.37, "below_conduction_edge_in_hse06_ev": 0.58}, {"from_charge": "0", "to_charge": "+1", "above_valence_edge_in_hse06_ev": 1.12, "below_conduction_edge_in_hse06_ev": 4.83}], "u_by_charge_in_hse06_ev": {"+1": 2.08}, "states_in_hse06": [{"charge": "+2", "unpaired_electrons": 3, "carriers": "on or beside the defect", "lowest_of_the_charges_tried_at_fermi_levels": "below 1.20 eV", "formation_energy_in_r2scan_ev": 0.49, "correction_included_in_hse06_ev": 1.74, "bonds_of_the_added_Co": "O at 2.09, N at 2.10, O at 2.27, O at 2.28, N at 2.37 Å", "atoms_with_most_spin": [{"atom": "Co111", "spin": 2.75}], "other_minima": [{"uncorrected_energy_over_this_in_hse06_ev": 0.35, "unpaired_electrons": 3}], "unpaired_electrons_tried_in_either_method": [1, 3], "starts": {"HSE06": 2, "r²SCAN": 18}, "largest_force_ev_per_angstrom": 0.017, "relaxed_positions_of_atoms_that_moved_over_0.15_angstrom": {"O34": [4.56, 2.3, 2.33], "O70": [4.82, 5.62, 0.42], "Co111": [4.09, 3.46, 0.44]}}, {"charge": "+1", "unpaired_electrons": 2, "carriers": "on or beside the defect", "lowest_of_the_charges_tried_at_fermi_levels": "above 1.20 eV and below 3.28 eV", "formation_energy_in_r2scan_ev": 0.87, "correction_included_in_hse06_ev": 0.52, "bonds_of_the_added_Co": "O at 2.10, N at 2.17, O at 2.35 Å", "atoms_with_most_spin": [{"atom": "Co111", "spin": 1.95}], "other_minima": [{"uncorrected_energy_over_this_in_hse06_ev": 0.2, "unpaired_electrons": 2}], "unpaired_electrons_tried_in_either_method": [0, 2, 4], "starts": {"HSE06": 2, "r²SCAN": 16}, "largest_force_ev_per_angstrom": 0.017, "relaxed_positions_of_atoms_that_moved_over_0.15_angstrom": {"O34": [4.62, 2.27, 2.51], "Co111": [4.05, 3.26, 0.46]}}, {"charge": "0", "unpaired_electrons": 3, "carriers": "on or beside the defect", "lowest_of_the_charges_tried_at_fermi_levels": "above 3.28 eV", "formation_energy_in_r2scan_ev": 3.18, "bonds_of_the_added_Co": "N at 1.92, O at 2.09, Si at 2.28 Å", "atoms_with_most_spin": [{"atom": "Co111", "spin": 2.73}, {"atom": "N16", "spin": 0.13, "from_the_added_atom_angstrom": 1.9, "bonds": "Si at 1.66, Si at 1.66, Co at 1.92 Å"}], "other_minima": [{"uncorrected_energy_over_this_in_hse06_ev": 0.06, "unpaired_electrons": 1}, {"uncorrected_energy_over_this_in_hse06_ev": 0.38, "unpaired_electrons": 1}], "unpaired_electrons_tried_in_either_method": [1, 3], "starts": {"HSE06": 3, "r²SCAN": 22}, "largest_force_ev_per_angstrom": 0.032, "relaxed_positions_of_atoms_that_moved_over_0.15_angstrom": {"N1": [2.72, 6.75, 1.85], "N8": [6.58, 8.88, 4.13], "N10": [2.68, 2.86, 4.69], "N11": [1.79, 1.35, 2.55], "N12": [7.91, 10.23, 11.09], "N16": [2.84, 3.98, 2.14], "O21": [5.07, 6.67, 8.94], "O25": [7.16, 7.96, 7.76], "O32": [6.58, 8.2, 10.25], "O34": [4.54, 2.17, 2.65], "O36": [5.31, 7.08, 2.62], "O44": [6.25, 9.04, 1.29], "O66": [7.33, 1.4, 10.17], "O70": [4.83, 6.61, 0.02], "Si85": [4.4, 6.27, 1.57], "Si86": [5.07, 5.7, 10.24], "Si89": [0.1, 1.78, 2.73], "Si94": [6.51, 8.12, 2.59], "Si95": [6.45, 9.38, 11.32], "Si96": [2.38, -0.09, 1.78], "Si99": [5.94, 8.01, 8.78], "Si109": [2.93, 2.58, 3.04], "Co111": [4.71, 4.01, 1.67]}}], "notes_on_the_results": {"warnings": ["HSE06 often shares a hole between two O in silica, as at five of our six sites of Al there, where spin resonance finds it on one."]}}